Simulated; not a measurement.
{"defect": "a vacancy of O", "passivant": "2 F", "place": "0.4 Å into the amorphous Al₂O₃ from interface 2, amorphous InGaZnO₄ over amorphous Al₂O₃", "stack": "amorphous Al₂O₃ on amorphous InGaZnO₄", "series": ["the passivants of one O vacancy (at O214, a vacancy of O) in a stack of amorphous Al₂O₃ on amorphous InGaZnO₄, by the passivant", "2 F at the O vacancy of amorphous Al₂O₃ in a stack of amorphous Al₂O₃ on amorphous InGaZnO₄, by its depth at interface 2, amorphous InGaZnO₄ over amorphous Al₂O₃", "2 F, at the vacancy that O214 leaves in a stack of amorphous Al₂O₃ on amorphous InGa₃Zn₂O₈, and in stacks made from the same glass, by the channel's share of In among In and Ga"], "model": "The clean cell has 270 atoms and is 11.0 × 11.0 Å in the plane. It repeats 14 Å of amorphous InGaZnO₄ and 11 Å of amorphous Al₂O₃, with no vacuum. The periodic stack has 14 Å of amorphous InGaZnO₄ and 11 Å of amorphous Al₂O₃, with two abrupt interfaces and no hydrogen. Both glasses were melted and quenched together, with walls to keep their cations from mixing, on the learned potential NEP89, and then annealed on the learned potential PET-MAD, while a restraint kept the layers from polarising along the normal. This one was chosen from 8 that r²SCAN relaxed, by their energies, gaps, built-in fields and odd coordinations. r²SCAN aged it by keeping whichever of 630 local disturbances lowered it, and relaxed its atoms and its period at a fixed area. The disorder of so small a cell leaves a built-in field of about 0.4 V/nm in the amorphous InGaZnO₄, in r²SCAN. It is one model of many possible local structures.", "method": "Plane-wave PAW DFT in our DFT code, with waves that fade out about a cutoff of 510 eV and end at 561, the one k-point (¼, ¼, ¼) and 0.01 eV of Gaussian smearing. The meta-GGA r²SCAN and the screened hybrid HSE06 each relaxed all the atoms, at a fixed lattice. The learned potential PET-MAD, which knows no charge, relaxed 60 starts of the bare defect and 56 with the passivant, and proposed their forms. Rough neutral single points, and then the relaxed states' orbitals, suggested which charges could be stable with the Fermi level between about -0.1 and 4.2 eV on HSE06's scale below. No charge past ±4 was tried, nor past ±2 in a cell that differs from the clean one only by an O atom or an added H. r²SCAN relaxed the likeliest forms, and any that were built by rule, with the charge +2, +1 or 0 when bare and +4, +3, +2, +1 or 0 with the passivant. In each charge that the bare defect or the passivated one held, it also relaxed any new form among the lowest two that another learned potential found from those forms and 32 or more distortions. For the bare and the passivated defect that search had two rounds, whose starts and forms are counted together, repeats included. The second had more and other distortions, and handed up to twice as many forms to r²SCAN. In the end, in the model of the images, one Gaussian and its dipole were replaced, unless that gave a lower energy, by three Gaussian charges of either sign, at the defect's centre and 4 Å above and below it, which add up to its own and are fitted to the far atoms' potential. The forms were then ranked again. HSE06 relaxed the lowest of them, and further starts. Each charge's lowest state was then solved again with a free spin and a search for lower electronic states. A charge counts only if it stays at the defect, and its periodic images are removed by this study's own solution of Komsa and Pasquarello's model for layered dielectrics. The single points are only of the charges that HSE06 holds. So small a cell can't show a shallow level. A layer's band edges are calculated apart, in the same functional on a k-mesh, and lined up by the potential at its inner atoms. They are the bulk material's, and lack a thin layer's confinement, though a monolayer's are those of the lone sheet. A crystal's have r²SCAN's shift from spin–orbit coupling, which nothing else has, and a glass's lie in the tails of its bands. No energy has vibrations or temperature.", "known_errors": "Against 10 measured activation energies of H₂'s reaction with dangling bonds and of the H's loss, with zero-point terms, HSE06 was 0.35 eV off on average (16% of their size). That missed our marks, but beat predicting no change between like cases. The others' mean misses were: HISS 0.36 eV (17%), r²SCAN 0.39 eV (18%). At the Si and Ge of a channel, its barriers counted from H₂ in the gas were on average 0.33 eV too low (21%), and its energies to free an H atom 0.48 eV too high (18%). Some of the measured barriers count from H₂ dissolved in the oxide, which could move that first error by 0.1 eV (6%) either way. Those are all in Si, SiGe, SiC or SiO₂, and no other material's, passivant's or step's energy was checked. r²SCAN's anharmonic X–H stretches were on average 2.6% from 12 measured ones, some of them on free surfaces. That failed our check, as it did no better between like cases than predicting no change. Against 10 measured levels of dangling bonds at Si and SiC under SiO₂, HSE06 was 0.58 eV off on average (28% of the gap). That failed our check, as it did no better between like cases than predicting no change. On Si its +1/0 levels were on average 0.31 eV too low (28%), and its 0/−1 levels 0.13 eV too high (12%). On SiC those of a C adatom over a second-layer C, which may not be the measured centre, were 2.01 eV too high (62%). Against 46 measured levels of main-group defects in bulk crystals, placed in the middle of such stacks' channels, HSE06 gave a value for 43, and was 0.13 eV off on average (7% of the gap). That missed our marks, but beat predicting no change between like cases. Against 24 measured levels of transition metals placed likewise, HSE06 was 0.18 eV off on average (13% of the gap). That passed our check. Against 9 measured levels in insulators, which are less surely assigned, HSE06 gave a value for 7, and was 0.54 eV off on average (8% of the insulator's calculated gap), mostly too low. That missed our marks, but beat predicting no change between like cases. Against 36 measured valence offsets at insulators, HSE06 was 0.73 eV off on average (36% of their size), mostly too low. That missed our marks, but beat predicting no change between like cases. HSE06's isotropic hyperfine couplings were a median of 22% from 9 measured ones. That missed our marks, but beat predicting no change between like cases. This stack's HSE06 barrier for holes from amorphous InGaZnO₄ into amorphous Al₂O₃, as a mean over its interfaces, is 1.21 eV (127%) under one laboratory's measurement, and has the opposite sign, so which side's band edge is the higher is probably wrong here. A 4×4 k-mesh moved r²SCAN's formation energies of seven defects by up to 0.03 eV (about 1%) in a stack on Si that is 12 Å wide, and a Si vacancy's by 0.18 eV (about 5%) in one of 11 Å. The search for forms had one round unless the method says two, and it can miss a lower one, above all in a glass. After one round, a harder search put some charge over 0.1 eV lower in r²SCAN in 18 of 70 random defects, by 0.55 eV on average (19% of those formation energies) and up to 1.3. After two, a third round did so in 8 of 50 others, by 0.47 eV on average (23% of those formation energies) and up to 1.0. A state with fewer than two unpaired electrons had our DFT code's light search for lower electronic states, and its standard one lowered none of 180 such states. In 139 defects, VASP's r²SCAN levels on the same structures differed by 0.02 eV on average (0.8% of the first layer's HSE06 gap). In 73 cases drawn at random, a wider search from another seed found a passivated form over 0.1 eV lower in r²SCAN for 21, by up to 3.44 eV (74% of its binding energy). In 69 cases, VASP's r²SCAN binding energy on the same structures differed by 0.03 eV on average (0.5%).", "notes": ["The lone interstitial: In HSE06's charge −1 it brings the new bonds In21–O72, In39–O117, Al150–F271, Al154–O199, Al162–O239 and Al183–F271.", "In HSE06 the valence band of amorphous Al₂O₃ reaches into the gap of amorphous InGaZnO₄, to 0.15 eV, so a level or a Fermi level under that lies in that band.", "Bare: In HSE06 these atoms have left their sites in the clean stack, by up to 1.7 Å: in charge +2, Zn46, Zn49, Al148 and Al177. The energies and levels of such a charge include that rearrangement.", "Bare: No vacancy was annealed. An ionic glass can close up around an ionised one, so charge +2 may reach lower forms, which would raise its levels. In two bulk cells of amorphous IGZO, anneals gained 0.5 to 0.9 eV, though much of that may have been the glass's own ageing.", "Bare: The defect may have further levels in its own layer's wider gap, since a charge whose orbital lies in the bands of amorphous InGaZnO₄ can't be kept on it here.", "Bare: At a level outside the gap of amorphous InGaZnO₄, one of the two charges would in time give its carrier to those bands. It stays at the defect here, since this thin cell's gap is wider or its own atoms hold it.", "With the passivant: In HSE06 these atoms have left their sites in the clean stack, by up to 1.5 Å: in charge 0, Al148. The energies and levels of such a charge include that rearrangement.", "With the passivant: Other charges were tried only in r²SCAN, which gave none that HSE06 took up. This cell can't show a shallow level.", "With the passivant: In charge 0 it lies 0.7 Å into the amorphous InGaZnO₄ from interface 2, amorphous InGaZnO₄ over amorphous Al₂O₃.", "Bare: In HSE06's charge +2 the atoms that have moved or rebonded reach nearly or right across the cell, so that form may need its own periodic images. "], "conventions": "Edges, levels and orbitals count from each functional's own valence edge of amorphous InGaZnO₄, where that layer comes nearest to the bare defect, though a lone interstitial inside that layer counts from the edge at its own place. A built-in field makes that edge vary with depth, which moves any energy that changes the charge. A binding energy is what it takes to remove the passivant, and a reaction energy is negative where passivation gives energy off. An energy at an edge or at mid-gap has the Fermi level there in amorphous InGaZnO₄, and each defect in its lowest held charge. Atoms keep their numbers in the clean stack, added ones follow those, and z runs across the layers. Each near atom is at its periodic image nearest the defect, so a bond may cross the cell's edge. An IAO charge is an atom's charge in our DFT code's intrinsic atomic orbitals.", "band_edges_eV": {"HSE06": {"amorphous InGaZnO₄": {"valence": 0.0, "conduction": 2.62}, "amorphous Al₂O₃": {"valence": 0.15, "conduction": 5.58}}, "HISS": {"amorphous InGaZnO₄": {"valence": 0.0, "conduction": 3.55}, "amorphous Al₂O₃": {"valence": 0.08, "conduction": 6.59}}, "TASK": {"amorphous InGaZnO₄": {"valence": 0.0, "conduction": 2.47}, "amorphous Al₂O₃": {"valence": 0.04, "conduction": 6.16}}, "r²SCAN": {"amorphous InGaZnO₄": {"valence": 0.0, "conduction": 1.51}, "amorphous Al₂O₃": {"valence": 0.12, "conduction": 4.49}}}, "binding_energy_eV": {"against 2 free F atoms": {"with both in charge 0": {"HSE06": 10.54, "HISS": 10.96, "r²SCAN": 11.2}, "at the valence edge": {"HSE06": 4.41, "HISS": 3.59, "r²SCAN": 6.95}, "at mid-gap": {"HSE06": 7.03, "HISS": 7.14, "r²SCAN": 8.46}, "at the conduction edge": {"HSE06": 9.65, "HISS": 10.69, "r²SCAN": 9.97}}, "against 2 separate atoms of interstitial F, as found at one place 4.2 Å into the amorphous Al₂O₃": {"at the valence edge, where HSE06 gives that the charge −1": {"HSE06": 2.4, "r²SCAN": 2.49}, "at mid-gap, where HSE06 gives that the charge −1": {"HSE06": 2.4, "r²SCAN": 2.49}, "at the conduction edge, where HSE06 gives that the charge −1": {"HSE06": 2.4, "r²SCAN": 2.49}}}, "reaction_energy_at_mid-gap_eV": {"exchanging atoms with F₂ molecules": {"HSE06": -5.48, "HISS": -5.84, "r²SCAN": -6.75}, "from 2 HF, giving off H₂": {"HSE06": 0.33, "HISS": 0.24, "r²SCAN": -1.12}}, "effect on the gap of amorphous InGaZnO₄": {"bare, it has the charge +2 across the gap, as a fixed charge or an ionised donor; with the passivant, it is neutral across the gap": ["HSE06", "HISS", "r²SCAN"]}, "lowest_held_charges_as_the_Fermi_level_rises_through_that_gap": {"bare": {"HSE06": ["+2"], "HISS": ["+2"], "TASK": ["+2", "0"], "r²SCAN": ["+2"]}, "passivated": {"HSE06": ["0"], "HISS": ["0"], "r²SCAN": ["0"]}}, "charge_transition_levels_eV": {"bare": {"+2/+1, which are never the lowest together in HSE06": {"HSE06": 3.71, "HISS": 4.36, "TASK": 2.97, "r²SCAN": 2.66}, "+2/0": {"HSE06": 3.07, "HISS": 3.69, "TASK": 2.36, "r²SCAN": 2.13}, "+1/0, which are never the lowest together in HSE06": {"HISS": 3.01, "r²SCAN": 1.6}}, "passivated": "No deep level was found."}, "agreement_of_the_functionals": {"spread_of_the_binding_energy_at_mid-gap": "1.43 eV, or 20% of HSE06's binding energy", "all_give_the_reaction_with_the_elements_one_sign": true, "all_give_one_effect_on_the_gap": true}, "bare_at_mid-gap_in_HSE06": [{"charge": "+2", "net_spin_moment_mu_B": 0, "atoms": [{"atom": "Al177", "bonds_angstrom": {"O267": 1.711, "O222": 1.733, "O207": 1.774, "O197": 1.816}, "bond_angles_degrees": [88.9, 93.9, 95.3, 100.1, 117.3, 145.4], "iao_charge": 1.37, "iao_charge_in_the_clean_stack": 1.36}, {"atom": "Al148", "bonds_angstrom": {"O69": 1.78, "O80": 1.798, "O209": 1.823, "O222": 1.828}, "bond_angles_degrees": [93.5, 94.5, 99.0, 102.8, 109.8, 148.5], "iao_charge": 1.28, "iao_charge_in_the_clean_stack": 1.27}, {"atom": "In28", "bonds_angstrom": {"O94": 2.003, "O114": 2.052, "O76": 2.121, "O77": 2.248, "O80": 2.43}, "iao_charge": 1.28, "iao_charge_in_the_clean_stack": 1.26}, {"atom": "In26", "bonds_angstrom": {"O80": 2.037, "O93": 2.058, "O198": 2.09, "O76": 2.244, "O87": 2.319}, "iao_charge": 1.19, "iao_charge_in_the_clean_stack": 1.21}, {"atom": "In22", "bonds_angstrom": {"O203": 2.035, "O64": 2.106, "O131": 2.139, "O231": 2.2, "O77": 2.236}, "iao_charge": 1.19, "iao_charge_in_the_clean_stack": 1.23}, {"atom": "O65", "bonds_angstrom": {"Ga19": 1.85, "Zn46": 1.946, "Zn55": 2.143, "In35": 2.201}, "bond_angles_degrees": [93.7, 97.2, 102.4, 108.9, 127.0, 130.0], "iao_charge": -0.99, "iao_charge_in_the_clean_stack": -0.95}, {"atom": "O69", "bonds_angstrom": {"Al148": 1.78, "Al170": 1.804, "In27": 2.212}, "bond_angles_degrees": [104.0, 114.4, 137.7], "iao_charge": -0.88, "iao_charge_in_the_clean_stack": -0.86}, {"atom": "In32", "bonds_angstrom": {"O135": 2.062, "O257": 2.097, "O109": 2.103, "O256": 2.126, "O209": 2.279}, "iao_charge": 1.22, "iao_charge_in_the_clean_stack": 1.24}], "distances_across_the_defect_angstrom": {"Al177–Al148": 2.81, "Al148–In26": 3.01, "In28–In26": 3.27, "Al148–In28": 4.07, "Al177–In28": 4.16, "Al177–In26": 4.84}, "new_bonds_angstrom": {"In21–O72": 2.33, "In26–O87": 2.32, "In28–O80": 2.43, "In37–O218": 2.3, "In39–O117": 2.18, "Zn46–O77": 2.04, "Zn46–O231": 2.13, "Zn49–O120": 2.24, "Zn55–O65": 2.14, "O69–Al148": 1.78, "Al148–O222": 1.83, "Al162–O239": 2.01, "Al177–O197": 1.82, "Al177–O207": 1.77, "Al187–O249": 1.87}, "broken_bonds_angstrom": {"In22–O65": 3.55, "In26–O69": 2.56, "In32–O80": 3.59, "In37–O100": 3.11, "In39–O72": 3.31, "Zn46–O92": 4.03, "Zn46–O136": 3.59, "Zn49–O63": 3.58, "O94–Al148": 3.8, "O97–Al187": 2.93, "Al148–O197": 2.55, "Al156–O210": 2.4, "Al159–O249": 2.44, "Al165–O222": 3.42, "Al177–O194": 2.99}, "largest_move_of_a_host_atom_angstrom": {"within 5 Å": 1.69, "beyond": 0.85}, "included_correction_for_periodic_images_eV": 0.44}], "passivated_in_HSE06": [{"charge": "0", "net_spin_moment_mu_B": 0, "atoms": [{"atom": "F271", "bonds_angstrom": {"Al177": 1.737, "In28": 2.269}, "bond_angles_degrees": [134.8], "iao_charge": -0.51}, {"atom": "F272", "bonds_angstrom": {"In34": 2.172, "In28": 2.299}, "bond_angles_degrees": [167.3], "iao_charge": -0.59}, {"atom": "Al177", "bonds_angstrom": {"O222": 1.714, "F271": 1.737, "O267": 1.761, "O194": 1.767}, "bond_angles_degrees": [97.5, 97.6, 104.2, 108.2, 111.6, 132.5], "iao_charge": 1.4, "iao_charge_in_the_clean_stack": 1.36}, {"atom": "Al148", "bonds_angstrom": {"O209": 1.748, "O69": 1.843, "O197": 1.911, "O80": 1.986, "O123": 2.061}, "iao_charge": 1.29, "iao_charge_in_the_clean_stack": 1.27}, {"atom": "In28", "bonds_angstrom": {"O114": 2.036, "O77": 2.099, "O94": 2.119, "O76": 2.18, "F271": 2.269, "F272": 2.299}, "iao_charge": 1.27, "iao_charge_in_the_clean_stack": 1.26}, {"atom": "In26", "bonds_angstrom": {"O80": 2.041, "O198": 2.1, "O93": 2.105, "O76": 2.188, "O69": 2.333}, "iao_charge": 1.22, "iao_charge_in_the_clean_stack": 1.21}, {"atom": "In34", "bonds_angstrom": {"O67": 2.071, "O231": 2.077, "O256": 2.126, "O195": 2.159, "F272": 2.172}, "iao_charge": 1.14, "iao_charge_in_the_clean_stack": 1.12}, {"atom": "O121", "bonds_angstrom": {"Ga5": 1.914, "Zn58": 1.968, "Zn48": 2.021}, "bond_angles_degrees": [102.6, 126.8, 129.7], "iao_charge": -1.06, "iao_charge_in_the_clean_stack": -1.01}], "distances_across_the_defect_angstrom": {"Al148–In26": 3.07, "Al177–Al148": 3.32, "In28–In26": 3.57, "Al177–In28": 3.7, "Al177–In26": 3.78, "Al148–In28": 4.88}, "new_bonds_angstrom": {"In28–F271": 2.27, "In28–F272": 2.3, "In34–F272": 2.17, "Zn48–O67": 2.08, "O69–Al148": 1.84, "O82–Al176": 2.04, "O93–Al170": 1.88, "O123–Al148": 2.06, "O139–Al141": 2.04, "Al170–O222": 2.14, "Al177–F271": 1.74}, "broken_bonds_angstrom": {"In34–O121": 2.64, "Zn48–O93": 3.62, "Zn49–O63": 2.45, "O82–Al149": 2.71, "O94–Al148": 4.09, "Al165–O222": 2.96}, "largest_move_of_a_host_atom_angstrom": {"within 5 Å": 1.53, "beyond": 0.6}, "included_correction_for_periodic_images_eV": 0.0, "near_atoms_angstrom": {"F271": [0.65, -0.15, -0.91], "In28": [-0.04, 1.24, 0.75], "O76": [0.61, -0.56, 1.8], "O114": [-1.6, 1.61, -0.51], "Al177": [0.18, -0.42, -2.56], "In26": [1.96, -1.7, 0.52], "F272": [-1.76, 0.4, 2.02], "O94": [1.56, 2.32, -0.12], "O194": [-1.52, -0.79, -2.26], "O93": [0.63, -2.93, -0.54], "Zn48": [-0.83, -1.81, 2.57], "O80": [3.26, -0.25, -0.11], "O267": [-0.05, 1.15, -3.33], "O77": [-0.51, 2.95, 1.87], "O222": [1.06, -1.82, -3.02], "O197": [2.65, 0.64, -3.01], "Al148": [3.44, -0.78, -2.01], "O121": [-2.7, -2.38, 2.05], "O69": [3.12, -2.48, -1.36], "Ga5": [-3.46, -2.67, 0.32], "O198": [2.87, -3.37, 1.4], "O67": [-1.33, -1.0, 4.42], "In34": [-3.09, -0.28, 3.6], "O256": [-4.78, -0.12, 2.31], "O209": [5.08, -0.24, -1.73], "O231": [-3.4, 1.74, 3.96], "O123": [3.85, -1.52, -3.89], "Zn58": [-4.08, -3.12, 3.25], "O195": [-4.15, -0.97, 5.35]}}], "higher_forms_with_the_passivant": {"charge 0": {"r²SCAN": [{"eV_higher": 0.32, "net_spin_moment_mu_B": 0, "new_bonds_angstrom": {"In27–O252": 2.13, "In28–F271": 2.39, "In28–F272": 2.22, "In34–F272": 2.16, "O69–Al148": 1.8, "O82–Al176": 2.1, "Al170–O222": 2.12, "Al177–F271": 1.74}, "broken_bonds_angstrom": {"In27–O69": 2.88, "O82–Al149": 2.65, "O94–Al148": 3.26, "Al155–O252": 2.73, "Al165–O222": 2.48}}, {"eV_higher": 0.36, "net_spin_moment_mu_B": 0, "new_bonds_angstrom": {"In28–F272": 2.19, "In34–F272": 2.17, "Al177–F271": 1.76}, "broken_bonds_angstrom": {"In28–O94": 2.57}}, {"eV_higher": 0.56, "net_spin_moment_mu_B": 0, "new_bonds_angstrom": {"In39–O117": 2.31, "Al148–F271": 2.03, "Al158–F272": 1.92, "Al177–F271": 1.98, "Al177–F272": 1.83}, "broken_bonds_angstrom": {"In39–O72": 3.12}}, {"eV_higher": 0.74, "net_spin_moment_mu_B": 0, "new_bonds_angstrom": {"In25–O204": 2.44, "In28–F271": 2.24, "In37–O218": 2.44, "In39–O117": 2.17, "Al158–F272": 1.92, "Al174–F272": 1.85, "Al177–F271": 1.8, "Al187–O249": 1.9}, "broken_bonds_angstrom": {"In22–O65": 3.0, "In25–O117": 2.67, "In37–O100": 2.74, "In39–O72": 3.13, "O82–Al171": 2.36, "O97–Al187": 2.67, "O98–Al174": 2.74, "Al165–O222": 2.67}}, {"eV_higher": 0.79, "net_spin_moment_mu_B": 0, "new_bonds_angstrom": {"In28–F271": 2.1, "In37–O218": 2.43, "In39–O117": 2.23, "Al148–F272": 1.76, "Al177–F271": 1.82, "Al177–F272": 1.89}, "broken_bonds_angstrom": {"In22–O65": 3.06, "In37–O100": 2.84, "In39–O72": 3.2}}]}}, "charges_tried_and_not_held_with_the_passivant": {"r²SCAN": {"+4": "a hole lay in the stack's own filled states, wholly or in part", "+3": "the charge or a change of bonds went elsewhere in the stack", "+2": "a hole lay in the stack's own filled states, wholly or in part", "+1": "the charge or a change of bonds went elsewhere in the stack"}}, "run_times": ["r²SCAN relaxation in our DFT code, 60 runs (269 to 271 atoms): 71 to 1,052 s each on 16 vCPUs (AMD EPYC, Intel Xeon).", "search of the defect's forms with the learned potential PET-MAD, 6 runs (269 to 271 atoms): 228 to 638 s each on 16 vCPUs (AMD EPYC, Intel Xeon).", "r²SCAN single point with a search for lower states in our DFT code, 9 runs (269 to 271 atoms): 120 to 565 s each on 16 vCPUs (AMD EPYC).", "r²SCAN rough single points on the proposed forms in our DFT code, 15 runs (269 to 271 atoms): 78 to 197 s each on 16 vCPUs (AMD EPYC, Intel Xeon).", "relaxations with a learned potential, and not DFT, 10 runs (269 to 271 atoms): 12 to 20 s each on one shared H100.", "HSE06 relaxation in our DFT code, 4 runs (269 to 271 atoms): 18 to 27 s each on one H200.", "HSE06 single point with a search for lower states in our DFT code, 4 runs (269 to 271 atoms): 35 to 40 s each on one H200.", "HSE06 relaxation in our DFT code, 2 runs (269 to 271 atoms): 301 to 332 s each on 16 vCPUs (AMD EPYC).", "HSE06 single point with a search for lower states in our DFT code (269 atoms): 91 s on one H100.", "HISS single point with a search for lower states in our DFT code, 3 runs (269 to 271 atoms): 52 to 70 s each on one H200.", "HISS single point with a search for lower states in our DFT code, 2 runs (269 to 270 atoms): 63 to 110 s each on one H100.", "TASK single point with a search for lower states in our DFT code, 4 runs (269 to 270 atoms): 129 to 533 s each on 16 vCPUs (AMD EPYC).", "HSE06 single point with a search for lower states in our DFT code (271 atoms): 622 s on 32 vCPUs (AMD EPYC)."]}